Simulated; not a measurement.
{"formula": "La2MgNi3P4", "space_group": "P-4m2", "property": "optical response and colour of a metal", "method": {"name": "r²SCAN", "program": "dft", "known_error": "In our tests on 21 metals, its reflectance near 633 nm missed the measured one by 4 percentage points in the median, but by 19 to 28 in copper, TiN and AuAl₂, and in an earlier test by 38 in VN."}, "notes": ["The spectrum is that of independent particles, without local fields or spin–orbit coupling. The free electrons' damping isn't calculated, but taken as 0.1 eV. The transitions between bands are smeared by 0.1 eV, and their lifetimes, which would smooth peaks and dips, are left out.", "A reflectance is a flat surface's at normal incidence, and the colour is that of its mirror reflection in daylight. They and ε are means over polarisations. The film is free-standing and has that mean ε, and the sunlight is AM1.5G. The sphere is far smaller than the wavelength, and a value for a range is a mean over photon energy.", "r²SCAN misplaces the f levels of La, so the transitions from or to them are unreliable.", "The lowest plasmon is taken as the first energy at which ε₁ rises through zero with an ε₂ under 2, or under 5 if that zero is sharp. The strongest peak of energy loss can lie far higher. Over 8 eV ε₁ often grazes zero, so the plasmon can be many eV wide, and another zero could have counted. Its energy hasn't been tested against measurement."], "values": {"unscreened_plasma_energy_of_free_electrons_eV": 2.68, "least_unscreened_plasma_energy_over_polarisations_eV": 2.34, "polarisation_of_plasmon_and_onset": "across c", "lowest_plasmon_eV": 16.34, "interband_onset_eV": null, "reflectance_percent": {"450 nm": 45, "550 nm": 42, "633 nm": 44, "650 nm": 45}, "permittivity_at_633_nm": {"ε1": 5.2, "ε2": 14}, "interband_ε2": {"0.5 eV": 46, "0.75 eV": 27, "1 eV": 20, "1.25 eV": 16, "1.5 eV": 15, "2 eV": 14, "3 eV": 13, "5 eV": 11}, "colour_CIELAB": {"L*": 71, "a*": 1, "b*": -2, "C*": 2}, "sunlight_absorbed_by_an_opaque_piece_percent": 52, "daylight_through_a_10_nm_film_percent": 31, "width_of_hyperbolic_range_eV": 0.0, "absorption_of_a_small_sphere_in_water_um2_per_um3": {"400 to 700 nm": 14, "700 to 1350 nm": 6.5}, "mean_interband_ε2_from_800_to_2500_nm": 23}, "structure": {"cell": {"a": 4.145, "c": 9.619}, "sites": [["La", "2g", 0, 0.5, 0.266], ["Mg", "1a", 0, 0, 0], ["Ni", "1b", 0.5, 0.5, 0], ["Ni", "2g", 0, 0.5, 0.6009], ["P", "1c", 0.5, 0.5, 0.5], ["P", "1d", 0, 0, 0.5], ["P", "2g", 0, 0.5, 0.853]], "relaxed_in": "r²SCAN", "starting_structure": "a calculated one from the Alexandria database"}, "ground_state": {"method": "r²SCAN", "program": "dft", "energy_above_hull_meV_per_atom": 83, "magnetic_order": "none"}, "notes_on_the_results": {"notes": ["The free electrons' plasma energy is 2.68 eV (2.8 across c and 2.3 along c). The plasmon is given for light polarised across c, where the crystal conducts best. That polarisation's ε₁ first rises through zero at 1.31 eV, but with an ε₂ of 14 that is too damped to count as a plasmon. The lowest zero that is sharp, or has little loss, is the plasmon at 16.34 eV.", "For light polarised across c, the ε₂ of the transitions between bands is already over 1 at 0.3 eV, the lowest energy that is looked at, so no onset is given. A clear window, in which it stays under 1 just above the plasmon, is looked for only where the plasmon lies under 5 eV.", "At 633 nm, depending on the polarisation, it reflects 43% across c and 45% along c, a contrast of 3 points by the unrounded values.", "The absorption of a small sphere of it in water has no strong, clear peak between 0.5 and 5 eV, but rises to 41 μm² per μm³ by 5 eV. The sphere's plasmon needs ε₁ near −3.5 and a small ε₂.", "From 0.66 eV to 1.30 eV, ε₁ is negative for one polarisation and positive for another, and that is the widest of several such stretches. But to count as hyperbolic it has to be larger in size than ε₂ in both, and no such range is 0.05 eV wide. Within that stretch it comes nearest at 0.96 eV, where ε is −5.6 + 26i across c and 7.3 + 15i along c."]}, "run_times": {"this_property": ["r²SCAN single point with independent-particle optics (10 atoms, 384 k-points, 192-point k-mesh for the optics, 143 bands, k·p interpolation between the k-points): 1.8 min on 4 vCPUs (AMD EPYC)."]}}